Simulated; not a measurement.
{"material": "amorphous Ta₀.₇Mg₀.₃O₂.₀₅ on monolayer WSe₂", "family": "amorphous insulators on monolayer channels", "design": {"channel": "WSe2", "host": "Ta", "guest": "Mg", "share": 0.3, "nitrogen": 0}, "what": "one periodic stack of amorphous Ta₀.₇Mg₀.₃O₂.₀₅ and monolayer WSe₂, with two interfaces", "formula": "Mg12Ta28W12H8O86Se24", "method": "A stack is periodic, with one perfect trigonal prismatic sheet of 12 formula units between the two faces of a film of the insulator. The film was melted and quenched alone by the learned potential PET-MAD, with every mass set to 25 u, and four hydrogens on each face, which extra anions balance (two H₂O in an oxide). Restraints kept it within 21 Å, the anions apart, and each hydrogen on an anion near its face. That potential, with D3's dispersion, laid the sheet on the film and set the stack's height. Then r²SCAN+rVV10 relaxed its atoms for up to about eight steps at Γ, and r²SCAN at one other k-point lined up the sheet and the film's middle by the potentials at their atoms. The insulator's edges are medians over 6 cells of the glass alone, which PET-MAD quenched and r²SCAN relaxed. They are from PBE0 with 1/ε∞ of exact exchange, in one snapshot of PET-MAD's zero-point and 300 K vibrations. The sheet is cut from the 2H crystal, as r²SCAN+rVV10 relaxes that. Its edges are the free sheet's in HSE06, each moved as spin–orbit coupling moves r²SCAN's. The code is our DFT code, but for the crystal, the spin–orbit shifts and the glass's ε∞, which are VASP's.", "check_against_measurements": {"summary": "This method failed its check, against 20 barriers for holes by photoemission on MoS₂ and WS₂ of one or more layers. A change of insulator was 1.31 eV off (root mean square), where 0.5 was allowed and predicting no change gives 1.28. The values were 1.0 eV off, and the worst, one each of TiO₂ and ZnO, 2.5 eV. Three changes of channel on silica were 0.95 eV off, against 0.57. Six conduction edges by internal photoemission were from 0.4 eV too low to 1.4 eV too high. These figures are from before hydrogen was tethered to the anions in the melt. The channel's gap, which the barrier for electrons subtracts, is unchecked, as are the density, the permittivity and the bonds.", "properties": {}}, "caveats": ["The barriers rest on the dipoles of the film's faces, which the potential and the assumed amount of hydrogen set, and the standard errors leave that out. The potential feels no long-range field, and nothing keeps a film unpolarised. So a stack's barriers are for the film's middle, between faces whose own can differ by 2 eV. An insulator that is grown on a sheet may meet it quite differently, and its screening of the sheet's gap isn't included.", "A stack has a gap if r²SCAN gives it over 0.3 eV at its one k-point. The others are averaged in, and the mean is unsound if they are the majority.", "By our own rule, a cell is partly crystallised if its cations' strongest Bragg peak is over half a perfect crystal's. Glassy ones have 0.15 to 0.4 of it, and some lie between.", "The hybrid's gaps of these glasses can miss those of real films by about 2 eV either way. Silica's is 9.9 eV against a measured 8.9 (Afanas'ev and Stesmans, 2000).", "The quick quench leaves defects in some films, such as molecules of water, or silicon with under four anions."], "this_stack": {"electron_barrier_ev": 0.846, "hole_barrier_ev": 3.359, "r2scan_gap_at_one_k_point_ev": 2.145}, "mean_of_all_stacks": {"electron_barrier_ev": 0.788, "hole_barrier_ev": 3.415, "percent_with_a_gap": 100.0}, "partly_crystallised": false, "strongest_bragg_peak_of_the_cations": 0.229, "closest_pair_across_without_hydrogen": {"atoms": "Se–O", "angstrom": 2.99}, "hydrogens_on_no_anion": 0, "oxygens_with_two_or_more_hydrogens": 1, "quench_ps": 14.4, "structure_from_learned_potential": {"lattice_angstrom": [[11.424, 0.0, 0.0], [-5.712, 9.894, 0.0], [0.0, 0.0, 26.863]], "sites_fractional": [["W", 0.177, 0.6581, 0.0654], ["Se", 0.8436, 0.3247, 0.0035], ["Se", 0.8441, 0.3257, 0.1275], ["W", 0.3436, 0.9914, 0.0654], ["Se", 0.011, 0.6573, 0.003], ["Se", 0.0103, 0.6584, 0.1272], ["W", 0.1776, 0.159, 0.0653], ["Se", 0.8441, 0.8251, 0.0031], ["Se", 0.8441, 0.8228, 0.1259], ["W", 0.3444, 0.492, 0.0652], ["Se", 0.0109, 0.1588, 0.0035], ["Se", 0.0111, 0.1591, 0.1271], ["W", 0.5099, 0.824, 0.0657], ["Se", 0.1774, 0.492, 0.0033], ["Se", 0.1776, 0.4917, 0.1273], ["W", 0.5109, 0.3258, 0.0653], ["Se", 0.1783, 0.9924, 0.0031], ["Se", 0.1765, 0.9917, 0.1268], ["W", 0.6765, 0.6567, 0.0647], ["Se", 0.3443, 0.3253, 0.0032], ["Se", 0.3439, 0.3254, 0.1271], ["W", 0.8457, 0.992, 0.0656], ["Se", 0.5105, 0.6589, 0.0031], ["Se", 0.5113, 0.6581, 0.1272], ["W", 0.6776, 0.1596, 0.0658], ["Se", 0.3444, 0.825, 0.0037], ["Se", 0.3436, 0.8251, 0.1275], ["W", 0.8437, 0.4917, 0.0652], ["Se", 0.511, 0.1582, 0.0037], ["Se", 0.5099, 0.1587, 0.1274], ["W", 0.0113, 0.8242, 0.0646], ["Se", 0.6771, 0.4909, 0.0028], ["Se", 0.6772, 0.4917, 0.1276], ["W", 0.0106, 0.3256, 0.0654], ["Se", 0.679, 0.9921, 0.0052], ["Se", 0.6779, 0.9918, 0.1272], ["O", 0.4814, 0.3457, 0.4871], ["O", 0.7693, 0.1069, 0.6356], ["O", 0.369, 0.0413, 0.6971], ["O", 0.3415, 0.9529, 0.3666], ["O", 0.4425, 0.5687, 0.3362], ["O", 0.8795, 0.1617, 0.3398], ["O", 0.5519, 0.9822, 0.9034], ["Mg", 0.3794, 0.7392, 0.522], ["Mg", 0.3121, 0.2774, 0.7427], ["O", 0.9902, 0.2648, 0.7847], ["O", 0.7037, 0.854, 0.6391], ["O", 0.1727, 0.4409, 0.384], ["O", 0.7834, 0.7681, 0.5531], ["O", 0.3975, 0.1718, 0.575], ["Ta", 0.3264, 0.404, 0.3599], ["O", 0.9721, 0.7461, 0.6129], ["Mg", 0.2926, 0.4284, 0.6423], ["Ta", 0.6, 0.3101, 0.456], ["O", 0.1696, 0.3207, 0.3082], ["O", 0.5664, 0.6511, 0.7493], ["O", 0.6595, 0.9827, 0.4129], ["Ta", 0.8837, 0.0204, 0.6638], ["O", 0.991, 0.0348, 0.3043], ["O", 0.1939, 0.8087, 0.261], ["Ta", 0.6106, 0.9609, 0.6021], ["O", 0.6099, 0.1841, 0.5028], ["O", 0.9603, 0.0667, 0.4146], ["O", 0.4691, 0.9895, 0.5842], ["O", 0.2118, 0.7995, 0.6683], ["Mg", 0.1544, 0.8361, 0.3362], ["Ta", 0.9664, 0.8597, 0.5611], ["Ta", 0.9134, 0.3132, 0.6415], ["O", 0.7227, 0.0374, 0.8206], ["Ta", 0.8281, 0.1281, 0.4102], ["Mg", 0.1449, 0.7441, 0.6037], ["Ta", 0.9618, 0.5846, 0.4759], ["O", 0.9636, 0.7168, 0.5117], ["O", 0.2758, 0.1971, 0.394], ["O", 0.7353, 0.504, 0.3109], ["Ta", 0.7977, 0.2623, 0.5271], ["O", 0.1186, 0.4473, 0.6296], ["Ta", 0.1379, 0.0756, 0.4476], ["Ta", 0.7226, 0.3398, 0.3407], ["O", 0.7094, 0.6036, 0.6329], ["O", 0.408, 0.0248, 0.8446], ["O", 0.7838, 0.3135, 0.5913], ["Ta", 0.8601, 0.6116, 0.6687], ["Ta", 0.3545, 0.012, 0.5322], ["O", 0.0155, 0.9909, 0.5053], ["O", 0.4664, 0.6023, 0.6401], ["O", 0.9929, 0.4552, 0.5156], ["O", 0.2264, 0.8664, 0.7582], ["O", 0.7396, 0.7477, 0.3795], ["O", 0.9077, 0.6016, 0.4113], ["O", 0.9713, 0.2738, 0.5681], ["O", 0.7802, 0.4216, 0.4876], ["Ta", 0.1776, 0.1622, 0.2843], ["Ta", 0.5332, 0.9483, 0.8319], ["O", 0.2827, 0.07, 0.4801], ["O", 0.6696, 0.8977, 0.3105], ["O", 0.5455, 0.7946, 0.5639], ["O", 0.9519, 0.0028, 0.5963], ["O", 0.5134, 0.5449, 0.5411], ["O", 0.1612, 0.6648, 0.3491], ["O", 0.7807, 0.0182, 0.7248], ["Ta", 0.8047, 0.6324, 0.3623], ["O", 0.3967, 0.9023, 0.4898], ["Mg", 0.553, 0.7497, 0.6912], ["O", 0.5552, 0.2011, 0.3179], ["O", 0.1905, 0.0236, 0.6435], ["Ta", 0.2341, 0.6259, 0.4011], ["O", 0.3596, 0.6967, 0.7348], ["Mg", 0.9324, 0.1015, 0.5345], ["O", 0.8368, 0.94, 0.2245], ["Ta", 0.413, 0.5966, 0.7838], ["O", 0.4808, 0.2703, 0.7608], ["O", 0.9537, 0.7663, 0.3309], ["O", 0.417, 0.7531, 0.4022], ["O", 0.6982, 0.238, 0.7843], ["Mg", 0.4681, 0.9522, 0.4209], ["O", 0.2184, 0.6516, 0.5668], ["O", 0.7963, 0.1566, 0.2433], ["Ta", 0.8202, 0.0298, 0.2818], ["O", 0.9782, 0.9576, 0.6981], ["O", 0.5046, 0.8892, 0.6662], ["O", 0.2327, 0.0333, 0.3058], ["Ta", 0.6076, 0.6645, 0.5922], ["O", 0.7751, 0.2727, 0.3986], ["Ta", 0.8112, 0.1624, 0.7657], ["O", 0.8877, 0.2044, 0.4753], ["Ta", 0.1429, 0.4625, 0.5576], ["O", 0.1726, 0.1602, 0.2194], ["O", 0.2608, 0.39, 0.567], ["O", 0.1846, 0.8955, 0.5568], ["O", 0.5725, 0.2526, 0.6651], ["Mg", 0.5735, 0.7611, 0.3635], ["Mg", 0.0258, 0.3562, 0.3288], ["Mg", 0.3618, 0.0648, 0.7781], ["O", 0.9772, 0.7435, 0.712], ["O", 0.6601, 0.426, 0.3966], ["O", 0.4912, 0.977, 0.7651], ["Ta", 0.3549, 0.4183, 0.4967], ["O", 0.3708, 0.2906, 0.3139], ["O", 0.1936, 0.2571, 0.4818], ["O", 0.9999, 0.2124, 0.6696], ["O", 0.4312, 0.524, 0.8465], ["Ta", 0.6419, 0.3092, 0.7296], ["O", 0.3935, 0.4613, 0.4265], ["O", 0.4959, 0.1563, 0.4148], ["O", 0.2019, 0.0804, 0.752], ["O", 0.1453, 0.6576, 0.4539], ["Ta", 0.1399, 0.9311, 0.7073], ["Ta", 0.3821, 0.1306, 0.3545], ["Mg", 0.9406, 0.9209, 0.3666], ["O", 0.093, 0.9319, 0.405], ["O", 0.2849, 0.5451, 0.4959], ["O", 0.3426, 0.298, 0.6684], ["O", 0.8724, 0.3722, 0.3047], ["Ta", 0.3561, 0.8531, 0.713], ["O", 0.7307, 0.0687, 0.545], ["O", 0.2851, 0.4264, 0.7587], ["O", 0.931, 0.5015, 0.6512], ["O", 0.8174, 0.2796, 0.7058], ["Ta", 0.3793, 0.166, 0.6443], ["O", 0.4557, 0.7642, 0.8277], ["O", 0.745, 0.4941, 0.7225], ["H", 0.2481, 0.894, 0.2444], ["H", 0.9229, 0.9559, 0.2124], ["H", 0.811, 0.2407, 0.2584], ["H", 0.2346, 0.7543, 0.2542], ["H", 0.6293, 0.9936, 0.9217], ["H", 0.0853, 0.3193, 0.7753], ["H", 0.4098, 0.0523, 0.8785], ["H", 0.4716, 0.5792, 0.8753]]}, "structure_after_r2scan": {"lattice_angstrom": [[11.424, 0.0, 0.0], [-5.712, 9.894, 0.0], [0.0, 0.0, 26.863]], "sites_fractional": [["W", 0.1798, 0.626, 0.0659], ["Se", 0.8462, 0.2927, 0.0035], ["Se", 0.8465, 0.2933, 0.1282], ["W", 0.347, 0.96, 0.0658], ["Se", 0.0139, 0.6261, 0.0034], ["Se", 0.0132, 0.6262, 0.1279], ["W", 0.1799, 0.1274, 0.066], ["Se", 0.8473, 0.793, 0.0035], ["Se", 0.8478, 0.792, 0.1271], ["W", 0.3468, 0.4598, 0.0656], ["Se", 0.0133, 0.1264, 0.0035], ["Se", 0.0124, 0.1266, 0.128], ["W", 0.5127, 0.7925, 0.066], ["Se", 0.1796, 0.4594, 0.0036], ["Se", 0.1796, 0.4588, 0.128], ["W", 0.5134, 0.2932, 0.0656], ["Se", 0.1807, 0.9608, 0.0036], ["Se", 0.1801, 0.9602, 0.1278], ["W", 0.6798, 0.6261, 0.0655], ["Se", 0.3465, 0.2931, 0.0035], ["Se", 0.3477, 0.2941, 0.1277], ["W", 0.8476, 0.9598, 0.0659], ["Se", 0.5132, 0.6266, 0.0035], ["Se", 0.5134, 0.626, 0.1279], ["W", 0.6798, 0.1271, 0.066], ["Se", 0.3461, 0.7927, 0.0038], ["Se", 0.3463, 0.793, 0.1282], ["W", 0.8469, 0.4597, 0.0656], ["Se", 0.5133, 0.1266, 0.0036], ["Se", 0.5133, 0.1269, 0.1281], ["W", 0.0143, 0.7927, 0.0654], ["Se", 0.6801, 0.4598, 0.0034], ["Se", 0.68, 0.4597, 0.1278], ["W", 0.0125, 0.2926, 0.0657], ["Se", 0.681, 0.9597, 0.0048], ["Se", 0.6801, 0.96, 0.1279], ["O", 0.4885, 0.3668, 0.4834], ["O", 0.7741, 0.121, 0.635], ["O", 0.3759, 0.057, 0.6965], ["O", 0.3438, 0.9642, 0.368], ["O", 0.4148, 0.5742, 0.3406], ["O", 0.875, 0.1658, 0.339], ["O", 0.5369, 0.9636, 0.9046], ["Mg", 0.379, 0.7497, 0.5217], ["Mg", 0.3164, 0.2875, 0.7412], ["O", 0.9769, 0.2662, 0.7875], ["O", 0.7078, 0.8694, 0.637], ["O", 0.1519, 0.4338, 0.3826], ["O", 0.7813, 0.7776, 0.5524], ["O", 0.3969, 0.1898, 0.5726], ["Ta", 0.3086, 0.4009, 0.3608], ["O", 0.972, 0.7601, 0.6139], ["Mg", 0.2937, 0.4496, 0.6575], ["Ta", 0.6072, 0.3259, 0.4555], ["O", 0.1624, 0.3223, 0.3057], ["O", 0.5779, 0.6762, 0.7481], ["O", 0.6657, 0.004, 0.4166], ["Ta", 0.8868, 0.0344, 0.6633], ["O", 0.9859, 0.0387, 0.3028], ["O", 0.1903, 0.8137, 0.2615], ["Ta", 0.6164, 0.9774, 0.5996], ["O", 0.6153, 0.2023, 0.5033], ["O", 0.9641, 0.0792, 0.4146], ["O", 0.4798, 0.0156, 0.5839], ["O", 0.2114, 0.8147, 0.6683], ["Mg", 0.1582, 0.8438, 0.3365], ["Ta", 0.9621, 0.8686, 0.5611], ["Ta", 0.9131, 0.3257, 0.643], ["O", 0.7146, 0.0382, 0.821], ["Ta", 0.8335, 0.145, 0.4102], ["Mg", 0.1458, 0.7602, 0.6036], ["Ta", 0.9736, 0.5984, 0.4763], ["O", 0.973, 0.7263, 0.5143], ["O", 0.271, 0.2082, 0.3949], ["O", 0.7377, 0.5149, 0.3107], ["Ta", 0.8056, 0.2802, 0.5271], ["O", 0.1187, 0.4607, 0.6347], ["Ta", 0.137, 0.0838, 0.4479], ["Ta", 0.721, 0.3482, 0.3379], ["O", 0.7099, 0.618, 0.6339], ["O", 0.4082, 0.0307, 0.8454], ["O", 0.7854, 0.325, 0.5914], ["Ta", 0.8597, 0.6243, 0.6698], ["Ta", 0.3599, 0.0283, 0.5314], ["O", 0.013, 0.9952, 0.5045], ["O", 0.4696, 0.6209, 0.6424], ["O", 0.9994, 0.4718, 0.5201], ["O", 0.2306, 0.8809, 0.7578], ["O", 0.7347, 0.7508, 0.3786], ["O", 0.9167, 0.6235, 0.4132], ["O", 0.977, 0.289, 0.5707], ["O", 0.7915, 0.4343, 0.4856], ["Ta", 0.174, 0.1644, 0.2831], ["Ta", 0.526, 0.9461, 0.8331], ["O", 0.2858, 0.0811, 0.4786], ["O", 0.6636, 0.9055, 0.3136], ["O", 0.5458, 0.8072, 0.5633], ["O", 0.9556, 0.017, 0.596], ["O", 0.513, 0.5513, 0.5437], ["O", 0.1742, 0.6767, 0.3493], ["O", 0.7719, 0.0206, 0.723], ["Ta", 0.8076, 0.642, 0.363], ["O", 0.4015, 0.916, 0.4908], ["Mg", 0.5659, 0.7793, 0.6913], ["O", 0.5501, 0.211, 0.317], ["O", 0.1945, 0.035, 0.6434], ["Ta", 0.2433, 0.6264, 0.399], ["O", 0.3636, 0.7121, 0.73], ["Mg", 0.9495, 0.1247, 0.5336], ["O", 0.8156, 0.923, 0.2277], ["Ta", 0.4152, 0.6082, 0.7766], ["O", 0.4825, 0.2818, 0.7608], ["O", 0.9564, 0.7763, 0.3313], ["O", 0.4239, 0.7647, 0.4061], ["O", 0.6904, 0.2413, 0.784], ["Mg", 0.4704, 0.9609, 0.4213], ["O", 0.225, 0.6676, 0.5704], ["O", 0.7992, 0.1582, 0.241], ["Ta", 0.8132, 0.0288, 0.2811], ["O", 0.9807, 0.9714, 0.698], ["O", 0.5104, 0.9108, 0.6645], ["O", 0.228, 0.0387, 0.3087], ["Ta", 0.6052, 0.676, 0.5934], ["O", 0.7803, 0.2878, 0.3963], ["Ta", 0.7989, 0.1617, 0.7658], ["O", 0.8981, 0.2254, 0.4752], ["Ta", 0.1489, 0.4772, 0.5629], ["O", 0.178, 0.1592, 0.2187], ["O", 0.263, 0.4022, 0.571], ["O", 0.1936, 0.9112, 0.5571], ["O", 0.5759, 0.2682, 0.6639], ["Mg", 0.5668, 0.7608, 0.363], ["Mg", 0.018, 0.3583, 0.324], ["Mg", 0.3657, 0.0762, 0.7793], ["O", 0.9779, 0.7562, 0.7128], ["O", 0.6709, 0.4418, 0.3961], ["O", 0.4917, 0.985, 0.7658], ["Ta", 0.3509, 0.4238, 0.5004], ["O", 0.3661, 0.2977, 0.3148], ["O", 0.1903, 0.2582, 0.4888], ["O", 0.9993, 0.2252, 0.6728], ["O", 0.41, 0.5062, 0.8345], ["Ta", 0.643, 0.3201, 0.729], ["O", 0.368, 0.4632, 0.4288], ["O", 0.4988, 0.1739, 0.4146], ["O", 0.2048, 0.0921, 0.7524], ["O", 0.1531, 0.6581, 0.4517], ["Ta", 0.1416, 0.9432, 0.7074], ["Ta", 0.381, 0.1405, 0.3553], ["Mg", 0.9423, 0.9304, 0.3665], ["O", 0.0938, 0.9405, 0.4057], ["O", 0.2852, 0.553, 0.5005], ["O", 0.3453, 0.3073, 0.6671], ["O", 0.8647, 0.3743, 0.2999], ["Ta", 0.3606, 0.8709, 0.7111], ["O", 0.7385, 0.0847, 0.5442], ["O", 0.2949, 0.4472, 0.7397], ["O", 0.9267, 0.5109, 0.6523], ["O", 0.8121, 0.2859, 0.7063], ["Ta", 0.3834, 0.179, 0.6422], ["O", 0.449, 0.7622, 0.8245], ["O", 0.7454, 0.5061, 0.7235], ["H", 0.2194, 0.8834, 0.2367], ["H", 0.884, 0.9079, 0.2134], ["H", 0.8141, 0.2439, 0.2547], ["H", 0.2282, 0.7581, 0.2526], ["H", 0.6051, 0.9595, 0.9247], ["H", 0.0629, 0.3174, 0.7707], ["H", 0.4003, 0.049, 0.8798], ["H", 0.4481, 0.5446, 0.8663]]}, "definitions": "The barrier for holes is the channel's valence edge less the insulator's, and that for electrons is the insulator's conduction edge less the channel's. By our own rule, the glass's valence edge passes over one filled level for every 20 anions, which in oxides usually puts it 0.2 to 0.7 eV under the highest, and with nitrogen can put it further. Its conduction edge passes over up to as many empty levels that are spread over fewer than ten atoms.", "run_times": ["r²SCAN and HSE06 on the channel in our DFT code, 2 runs (3 to 12 atoms): 24 to 45 s each on 16 vCPUs (AMD EPYC, Intel Xeon).", "melt, quench and vibrations of the glass with PET-MAD, 6 runs (104 atoms): 2,149 to 2,491 s each on 4 vCPUs (AMD EPYC).", "r²SCAN relaxation of the glass in our DFT code, 6 runs (104 atoms): 191 to 600 s each on 16 vCPUs (AMD EPYC, Intel Xeon).", "levels of the glass in our DFT code, once with HSE06 and twice with dielectric-dependent PBE0, 6 runs (104 atoms): 211 to 455 s each on 16 vCPUs (AMD EPYC, Intel Xeon).", "melt and quench of the film with PET-MAD, 16 runs (134 atoms): 938 to 2,247 s each on 4 vCPUs (AMD EPYC, Intel Xeon).", "relaxation of the sheet on the film with PET-MAD and D3, 16 runs (170 atoms): 313 to 1,190 s each on 4 vCPUs (AMD EPYC, Intel Xeon).", "r²SCAN+rVV10 relaxation of the stack in our DFT code, 16 runs (170 atoms): 83 to 154 s each on 16 vCPUs (AMD EPYC)."]}